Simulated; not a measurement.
{"formula": "LaCrRuO6", "space_group": "P-1", "property": "band gap", "method": {"name": "HSE06, without phonons or spin–orbit coupling", "program": "dft", "known_error": "In our tests on 44 magnetic insulators of 3d metals, HSE06 missed the measured gap, mostly an edge of absorption, by 0.7 eV on average, and was usually too wide."}, "notes": ["Whether the gap is direct is judged in the zone of the magnetic cell, which is twice as large as the crystal's primitive cell and folds its bands.", "An atomic sphere holds only a third to three quarters of a 4d or 5d ion's spin.", "The remaining notes are on the crystal's structure and ground state.", "r²SCAN+U can choose the wrong magnetic order, or give one to a crystal that really has none.", "With a U, an order of the d orbitals can distort a crystal far more than it really does."], "caution": "Some of these results are doubtful; see the notes after them.", "values": {"band_gap_eV": 2.21, "gap_type": "direct", "least_direct_gap_eV": 2.21, "sizes_of_the_largest_moments_within_atomic_spheres_μB": {"Cr": 1.68, "Ru": 1.61, "O": 0.16}}, "structure": {"cell": {"a": 5.066, "b": 5.084, "c": 10.365, "alpha": 90.19, "beta": 90.73, "gamma": 119.14}, "sites": [["La", "1a", 0, 0, 0], ["La", "1b", 0, 0, 0.5], ["Cr", "2i", 0.3308, 0.6723, 0.2507], ["Ru", "2i", 0.3314, 0.6711, 0.7502], ["O", "2i", 0.0062, 0.3729, 0.3544], ["O", "2i", 0.0085, 0.6226, 0.147], ["O", "2i", 0.3673, 0.3684, 0.65], ["O", "2i", 0.3704, 0.3721, 0.1491], ["O", "2i", 0.3726, 0.0033, 0.8556], ["O", "2i", 0.3779, 0.9903, 0.3533]], "relaxed_in": "r²SCAN+U (U = 1 eV on Cr)", "starting_structure": "a calculated one from the Open Quantum Materials Database"}, "ground_state": {"method": "r²SCAN+U", "program": "dft", "energy_above_hull_meV_per_atom": 31, "band_gap_eV": 0.65, "magnetic_order": "antiferromagnetic", "kind_of_order_is_decided_in_this_method": false}, "notes_on_the_results": {"notes": ["HSE06 can hold up moments and open a false gap in a compound of a 4d or 5d metal that is really a metal, as many ruthenates and molybdates are.", "The remaining notes are on the crystal's structure and ground state.", "The crystal's structure is within 0.1 Å of space group C2/c.", "The crystal's relaxation began in space group P-31c with 18 atoms in the primitive cell, and didn't keep that symmetry.", "The magnetic order is undecided, since the states that were compared may fill their orbitals differently.", "The ground state leaves out spin–orbit coupling, which is strong on Ru, and can change or remove the moments, and with them the order and any gap."]}, "run_times": {"this_property": ["HSE06 single point with band energies (36 atoms, 16 k-points, bands at 5 k-points, spin-polarised): 2.4 min on 16 vCPUs (AMD EPYC)."]}}